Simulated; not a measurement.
{"material": "amorphous SiO₂/largely crystalline HfO₂ with an oxide layer of 75% P and 25% Ge", "family": "dipole layers between amorphous silica and largely crystalline hafnia", "design": {"dopant": "P", "codopant": "Ge", "share": 25}, "added_cations_1e14_per_cm2": {"Ge": 1.81, "P": 5.44}, "method": "Learned potentials made this structure. NEP89 quenched the two films, and PET-MAD relaxed them, and then, with every mass set to 25 u, melted the middle of the stack at 5000 K, held it at 3200 K for 4.5 ps, cooled it to 1400 K in 9 ps and then to 100 K, and relaxed it. r²SCAN at 500 eV (PAW, Γ point, dipole correction) then relaxed it for up to 12 steps, towards 0.12 eV/Å. Atoms tagged 0 stayed where the potentials put them, and those tagged 2 moved as one body. The undoped stacks' and crystalline oxides' values were calculated beforehand in the DFT code, with the same PAW files. A threshold shift is the vacuum step of a blank, which is the same stack with a layer of HfO₂, less this stack's. In trials with P alone, no chain of bonds joined the silica to the hafnia in 3 of 16 cells. The shift of such a cell is that of two separate faces with the oxide between them, and not of a bonded gate stack.", "check_against_measurements": "This method missed its check: for six elements, differences between mean shifts were 0.32 V off, where 0.25 was allowed and predicting no change gives 0.44. That supports a large change's direction, and not its size. The other quantities are unchecked. No measured shift was compared for Ge. No measured shift was compared for P.", "limits": "There is no silicon channel, gate metal or fixed charge, and the layer was put at the interface by hand. The potentials have no explicit long-range electrostatics. PET-MAD's energies favour large dipoles more than r²SCAN's do, so it probably exaggerates differences between layers. The slab's free faces can set its gap. The melt's height is fixed by an assumed volume for each oxide, which the added thickness mostly repeats.", "note": "This is one small glass. Its step scatters from glass to glass by 0.6 to 1.2 V, depending on the layer, so only the mean of many is a prediction. A state's shares are as the DFT code divides it among the atoms, and another division would give other shares.", "zero_of_the_shifts": "The blank only adds HfO₂ to HfO₂, which should shift nothing, yet its vacuum step lies 0.26 ± 0.05 V from that of the stack with no layer, for an unknown cause. So the zero of these shifts is unsure by about that much, and those from the blank were mostly more negative than the measured ones. This layer's mean shift is negative from the blank and positive from the stack with no layer, so the calculation doesn't show which way it moves a threshold.", "threshold_shift_of_all_cells_V": {"mean": -0.185, "standard_error": 0.107, "cells": 119, "mean_from_the_stack_with_no_layer": 0.08}, "left_out_of_the_mean_because": "the gap was under 0.2 eV", "r2SCAN": {"vacuum_step_hafnia_less_silica_eV": -2.282, "slab_gap_eV": 0.022, "highest_filled_state_shares": {"Si": 0.0, "O": 0.53, "Hf": 0.03, "P": 0.03, "Ge": 0.41}, "lowest_empty_state_shares": {"Si": 0.02, "O": 0.97, "Hf": 0.0, "P": 0.0, "Ge": 0.01}, "threshold_shift_V": 0.878, "largest_force_left_eV_per_angstrom": 0.131, "dopants": {"Ge": {"effective_coordination_number": 4.05, "oxygen_bond_angstrom": 1.881, "share_of_its_oxygens_on_Si": 0.0, "share_of_its_oxygens_on_Hf": 0.38}, "P": {"effective_coordination_number": 3.94, "oxygen_bond_angstrom": 1.537, "share_of_its_oxygens_on_Si": 0.25, "share_of_its_oxygens_on_Hf": 0.54}}, "Si_O_Si_bridges": 42, "oxygens_on_one_Si": 12, "O_O_bonds": 0}, "structure_from_the_learned_potentials": {"cell_angstrom": [10.5, 10.5, 30.0], "elements": "Si O Si O O Si Si O Si O O O O Si O Si O O O O Si O Si O O Si Si Si O O O O Si O O Si O O O Si O O O Si O Si O O O O O O O Si Si O O O O O O O Si Si Si O Si O O Si O O O Hf O O O Hf Hf O Hf O O O O O O O O O O Hf O O O Hf O O O Hf O O O O O Hf O O O Hf O Hf O Hf Hf O Hf O O O O O Hf Hf O Hf Hf O O O Hf O Hf Hf O O Hf O O O Hf O Hf Hf O O O O P O O O O O O O O P Ge P O Ge P O O P O O P O O", "tags": "000011000110111111111010000111101010110101001101010011001110000000001100122111212212122122211111112122112221221221221211122211112212211221222111111111111111111111111111111", "positions_angstrom": [[4.75, 7.036, 8.629], [2.42, 5.132, 5.883], [0.911, 1.338, 6.148], [9.968, 1.146, 5.379], [8.512, 0.897, 12.177], [9.095, 5.701, 9.25], [4.015, 5.354, 6.26], [6.361, 6.863, 8.839], [9.177, 10.267, 5.812], [1.182, 9.07, 9.773], [4.772, 0.295, 12.704], [8.077, 5.046, 7.981], [10.444, 4.738, 9.564], [4.05, 0.774, 11.23], [7.998, 5.538, 10.477], [10.489, 8.462, 13.704], [2.661, 4.373, 10.327], [9.063, 7.632, 13.713], [4.658, 0.825, 9.701], [0.852, 8.469, 12.291], [1.556, 4.872, 9.259], [4.184, 5.686, 7.869], [1.377, 9.646, 11.289], [8.884, 2.545, 8.093], [4.571, 6.675, 5.472], [6.017, 2.934, 6.235], [1.333, 4.062, 6.476], [8.235, 1.446, 10.662], [2.284, 6.333, 19.324], [9.361, 6.542, 16.118], [0.631, 0.485, 11.804], [9.097, 10.41, 7.452], [0.064, 3.66, 13.804], [2.568, 8.235, 5.491], [3.749, 2.342, 11.557], [8.727, 3.839, 7.12], [10.023, 10.014, 13.96], [7.074, 0.905, 9.703], [7.56, 3.459, 6.031], [8.303, 7.054, 15.046], [10.188, 4.301, 6.483], [7.882, 3.015, 10.783], [1.618, 2.688, 5.642], [0.97, 7.788, 8.844], [9.876, 7.134, 9.158], [9.975, 0.734, 12.908], [4.386, 8.223, 7.568], [10.341, 2.088, 13.711], [6.209, 0.022, 7.487], [9.604, 0.989, 9.915], [0.701, 8.116, 7.31], [10.209, 9.089, 5.291], [1.93, 6.498, 9.1], [3.938, 3.907, 11.171], [6.171, 10.5, 5.857], [0.667, 1.459, 7.747], [2.914, 10.141, 11.228], [5.421, 4.204, 10.538], [5.324, 7.257, 10.112], [5.818, 1.536, 5.396], [7.659, 10.104, 5.282], [1.819, 3.884, 7.998], [4.148, 8.184, 5.946], [5.887, 1.155, 8.597], [1.2, 8.951, 6.005], [4.926, 4.071, 5.843], [9.696, 1.158, 8.338], [5.078, 9.391, 5.356], [9.249, 4.381, 13.053], [7.011, 4.348, 10.943], [1.77, 10.483, 6.017], [5.759, 2.565, 7.806], [6.334, 0.548, 14.509], [4.362, 2.575, 24.294], [0.362, 9.579, 22.706], [5.522, 2.798, 16.067], [2.507, 5.665, 14.659], [5.415, 1.947, 20.593], [7.028, 7.825, 23.191], [7.835, 9.956, 18.976], [4.365, 6.074, 24.293], [3.219, 0.826, 24.716], [4.743, 9.09, 14.677], [5.661, 7.824, 24.664], [6.423, 2.296, 18.902], [0.364, 6.077, 22.706], [5.613, 9.578, 22.708], [9.275, 5.503, 20.072], [0.409, 4.325, 24.661], [8.138, 2.575, 22.902], [8.141, 6.076, 22.901], [5.704, 4.349, 17.611], [4.48, 0.248, 20.091], [9.729, 0.731, 20.118], [4.463, 8.138, 20.507], [5.688, 6.588, 20.383], [10.057, 2.301, 17.602], [1.784, 0.763, 21.085], [8.469, 4.326, 24.714], [0.496, 6.438, 20.61], [5.61, 2.577, 22.707], [3.22, 7.826, 24.715], [0.156, 4.307, 15.23], [9.879, 8.035, 20.334], [0.359, 2.574, 22.703], [9.614, 2.574, 24.29], [3.218, 4.326, 24.718], [1.636, 2.41, 18.912], [5.66, 4.324, 24.663], [9.617, 9.575, 24.294], [3.834, 3.079, 20.444], [9.613, 6.074, 24.291], [0.412, 0.827, 24.663], [5.376, 7.862, 16.52], [1.777, 4.326, 23.19], [2.89, 9.576, 22.904], [8.275, 1.44, 18.648], [5.613, 6.075, 22.706], [4.748, 5.17, 19.224], [1.796, 7.903, 21.196], [1.321, 4.305, 20.816], [8.471, 0.828, 24.718], [4.364, 9.576, 24.292], [7.027, 0.826, 23.192], [6.093, 7.43, 18.598], [8.747, 9.498, 20.777], [5.892, 9.368, 19.312], [3.772, 3.456, 17.502], [2.888, 2.576, 22.905], [2.891, 6.075, 22.904], [0.763, 6.154, 15.922], [5.66, 0.827, 24.665], [1.777, 0.825, 23.189], [2.906, 9.516, 20.652], [5.526, 5.799, 16.444], [8.139, 9.576, 22.91], [1.779, 7.826, 23.19], [5.274, 9.602, 17.519], [8.47, 7.823, 24.717], [0.411, 7.827, 24.662], [7.026, 4.326, 23.19], [7.116, 8.032, 20.992], [0.467, 2.221, 20.624], [2.844, 4.239, 19.263], [1.208, 4.35, 17.599], [3.873, 0.878, 15.105], [0.911, 7.788, 14.814], [8.922, 3.085, 19.963], [2.766, 4.531, 13.73], [7.894, 1.278, 16.705], [7.602, 4.635, 18.434], [7.043, 4.595, 20.867], [7.581, 5.605, 14.563], [3.777, 4.799, 12.583], [7.719, 3.082, 14.481], [0.887, 7.26, 17.641], [1.452, 4.063, 12.992], [0.97, 2.812, 17.522], [6.886, 1.864, 15.497], [8.21, 4.467, 19.83], [7.14, 7.962, 15.629], [3.603, 2.461, 15.994], [2.282, 7.488, 18.209], [1.815, 2.116, 16.411], [3.362, 3.32, 14.468], [4.874, 0.022, 14.249], [3.366, 7.25, 17.186], [6.795, 4.472, 12.589], [7.84, 4.399, 13.697], [7.044, 0.712, 21.083], [2.357, 8.895, 18.819]]}, "structure_after_r2SCAN": {"cell_angstrom": [10.5, 10.5, 30.0], "elements": "Si O Si O O Si Si O Si O O O O Si O Si O O O O Si O Si O O Si Si Si O O O O Si O O Si O O O Si O O O Si O Si O O O O O O O Si Si O O O O O O O Si Si Si O Si O O Si O O O Hf O O O Hf Hf O Hf O O O O O O O O O O Hf O O O Hf O O O Hf O O O O O Hf O O O Hf O Hf O Hf Hf O Hf O O O O O Hf Hf O Hf Hf O O O Hf O Hf Hf O O Hf O O O Hf O Hf Hf O O O O P O O O O O O O O P Ge P O Ge P O O P O O P O O", "tags": "000011000110111111111010000111101010110101001101010011001110000000001100122111212212122122211111112122112221221221221211122211112212211221222111111111111111111111111111111", "positions_angstrom": [[4.75, 7.036, 8.629], [2.42, 5.132, 5.883], [0.911, 1.338, 6.148], [9.968, 1.146, 5.379], [8.587, 1.008, 12.18], [9.111, 5.729, 9.23], [4.015, 5.354, 6.26], [6.361, 6.863, 8.839], [9.177, 10.267, 5.812], [1.288, 9.107, 9.709], [5.238, 0.307, 12.36], [8.077, 5.046, 7.981], [10.447, 4.75, 9.544], [4.191, 0.83, 11.151], [8.05, 5.609, 10.465], [10.692, 8.545, 13.603], [2.666, 4.368, 10.338], [9.361, 7.584, 13.584], [4.606, 0.85, 9.574], [1.017, 8.531, 12.194], [1.569, 4.874, 9.263], [4.184, 5.686, 7.869], [1.498, 9.726, 11.212], [8.884, 2.545, 8.093], [4.571, 6.675, 5.472], [6.017, 2.934, 6.235], [1.333, 4.062, 6.476], [8.226, 1.499, 10.668], [2.606, 6.897, 19.152], [9.574, 6.774, 16.114], [0.682, 0.539, 11.701], [9.097, 10.41, 7.452], [0.235, 3.723, 13.794], [2.568, 8.235, 5.491], [3.902, 2.392, 11.52], [8.727, 3.839, 7.12], [10.123, 10.058, 13.854], [7.029, 0.947, 9.754], [7.56, 3.459, 6.031], [8.565, 7.143, 14.939], [10.188, 4.301, 6.483], [7.897, 3.075, 10.745], [1.618, 2.688, 5.642], [0.97, 7.788, 8.844], [9.883, 7.17, 9.156], [10.074, 0.816, 12.85], [4.386, 8.223, 7.568], [10.475, 2.147, 13.685], [6.209, 0.022, 7.487], [9.563, 0.979, 9.9], [0.701, 8.116, 7.31], [10.209, 9.089, 5.291], [1.897, 6.484, 9.076], [3.994, 3.975, 11.156], [6.171, 10.5, 5.857], [0.667, 1.459, 7.747], [3.015, 10.248, 11.291], [5.478, 4.292, 10.533], [4.584, 7.256, 10.185], [5.818, 1.536, 5.396], [7.659, 10.104, 5.282], [1.819, 3.884, 7.998], [4.148, 8.184, 5.946], [5.887, 1.155, 8.597], [1.2, 8.951, 6.005], [4.926, 4.071, 5.843], [9.696, 1.158, 8.338], [5.078, 9.391, 5.356], [9.478, 4.454, 12.915], [7.054, 4.431, 10.921], [1.77, 10.483, 6.017], [5.759, 2.565, 7.806], [6.515, 0.808, 14.414], [4.748, 3.178, 24.163], [0.748, 10.182, 22.575], [5.948, 3.201, 16.046], [2.628, 5.796, 14.583], [5.728, 2.46, 20.455], [7.414, 8.428, 23.06], [8.106, 10.494, 18.888], [4.75, 6.676, 24.162], [3.605, 1.428, 24.585], [5.103, 9.242, 14.406], [6.047, 8.426, 24.533], [6.715, 2.84, 18.799], [0.75, 6.68, 22.574], [5.998, 10.18, 22.576], [9.649, 6.079, 19.854], [0.795, 4.928, 24.53], [8.524, 3.178, 22.771], [8.526, 6.678, 22.77], [5.959, 4.759, 17.421], [4.839, 0.764, 19.878], [10.048, 1.278, 20.012], [4.817, 8.706, 20.294], [6.07, 7.134, 20.211], [10.21, 2.967, 17.663], [2.143, 1.345, 20.955], [8.854, 4.928, 24.582], [0.866, 6.988, 20.45], [5.995, 3.179, 22.576], [3.606, 8.429, 24.584], [0.214, 4.536, 15.149], [10.256, 8.612, 20.25], [0.745, 3.177, 22.572], [9.999, 3.177, 24.159], [3.603, 4.929, 24.587], [1.898, 2.988, 18.793], [6.045, 4.927, 24.532], [10.002, 10.177, 24.163], [4.168, 3.612, 20.349], [9.999, 6.677, 24.16], [0.798, 1.429, 24.532], [5.668, 8.264, 16.183], [2.163, 4.928, 23.059], [3.276, 10.179, 22.772], [8.561, 1.995, 18.571], [5.998, 6.678, 22.575], [5.112, 5.722, 19.157], [2.189, 8.457, 21.069], [1.667, 4.898, 20.739], [8.856, 1.43, 24.587], [4.75, 10.178, 24.161], [7.413, 1.428, 23.061], [6.517, 7.938, 18.454], [9.053, 10.034, 20.634], [6.183, 9.855, 18.961], [4.036, 4.08, 17.45], [3.273, 3.179, 22.774], [3.277, 6.677, 22.773], [0.961, 6.359, 15.848], [6.046, 1.43, 24.534], [2.162, 1.427, 23.058], [3.24, 10.065, 20.439], [5.76, 6.248, 16.296], [8.525, 10.178, 22.779], [2.164, 8.428, 23.058], [5.62, 10.047, 17.172], [8.856, 8.425, 24.586], [0.797, 8.429, 24.531], [7.412, 4.928, 23.058], [7.499, 8.59, 20.912], [0.778, 2.791, 20.483], [3.241, 4.796, 19.124], [1.415, 4.91, 17.494], [3.966, 1.002, 14.446], [1.15, 7.986, 14.736], [9.22, 3.664, 19.959], [2.986, 4.579, 13.783], [8.173, 1.567, 16.671], [7.893, 5.123, 18.329], [7.432, 5.264, 20.77], [7.885, 5.653, 14.545], [3.901, 4.864, 12.558], [8.004, 3.145, 14.325], [1.208, 7.749, 17.423], [1.693, 3.988, 13.09], [1.15, 3.372, 17.425], [7.107, 2.081, 15.451], [8.555, 5.046, 19.692], [7.459, 8.183, 15.39], [3.824, 2.44, 16.087], [2.576, 8.023, 18.0], [1.815, 2.621, 16.3], [3.719, 3.551, 14.607], [5.129, 0.194, 13.939], [3.713, 7.819, 17.045], [6.964, 4.612, 12.573], [8.085, 4.484, 13.601], [7.433, 1.373, 20.993], [2.626, 9.43, 18.644]]}, "run_times": ["melt and quench of 2 cells with the learned potential PET-MAD, 64 runs (171 atoms): 2,592 to 8,457 s each on 4 vCPUs (AMD EPYC, Intel Xeon).", "r²SCAN relaxation, 127 runs (171 atoms): 116 to 1,870 s each on 16 vCPUs (AMD EPYC, Intel Xeon).", "HSE06 single point, 4 runs (171 atoms): 499 to 594 s each on 16 vCPUs (AMD EPYC)."]}